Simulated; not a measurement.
{"formula": "CaMg14NiO16", "space_group": "Pmmm", "property": "band gap", "method": {"name": "HSE06, without phonons or spin–orbit coupling", "program": "dft", "known_error": "In our tests on 44 magnetic insulators of 3d metals, HSE06 missed the measured gap, mostly an edge of absorption, by 0.7 eV on average, and was usually too wide."}, "notes": ["Excitations within a partly filled d shell can absorb light far below this gap.", "The remaining notes are on the crystal's structure and ground state.", "r²SCAN+U can choose the wrong magnetic order, or give one to a crystal that really has none."], "structure": {"cell": {"a": 4.269, "b": 8.483, "c": 8.49}, "sites": [["Ca", "1a", 0, 0, 0], ["Mg", "1c", 0, 0, 0.5], ["Mg", "1g", 0, 0.5, 0.5], ["Mg", "2o", 0.5, 0.2567, 0], ["Mg", "2p", 0.5, 0.251, 0.5], ["Mg", "2s", 0.5, 0, 0.2556], ["Mg", "2t", 0.5, 0.5, 0.2494], ["Mg", "4u", 0, 0.2538, 0.2529], ["Ni", "1e", 0, 0.5, 0], ["O", "1b", 0.5, 0, 0], ["O", "1d", 0.5, 0, 0.5], ["O", "1f", 0.5, 0.5, 0], ["O", "1h", 0.5, 0.5, 0.5], ["O", "2m", 0, 0.2627, 0], ["O", "2n", 0, 0.2528, 0.5], ["O", "2q", 0, 0, 0.2637], ["O", "2r", 0, 0.5, 0.2537], ["O", "4v", 0.5, 0.2504, 0.2496]], "relaxed_in": "r²SCAN+U (U = 2.4 eV on Ni)", "starting_structure": "a calculated one from the Materials Project"}, "values": {"band_gap_eV": 5.39, "gap_type": null, "least_direct_gap_eV": null, "sizes_of_the_largest_moments_within_atomic_spheres_μB": {"Ni": 1.68}}, "ground_state": {"method": "r²SCAN+U", "program": "dft", "energy_above_hull_meV_per_atom": 37, "band_gap_eV": 4.11, "magnetic_order": "antiferromagnetic"}, "notes_on_the_results": {"notes": ["Whether the gap is direct is left open, since the calculated cell, of 64 atoms, is nearly 32 copies of a smaller one, whose bands it folds together."]}, "run_times": {"this_property": ["HSE06 single point with band energies (64 atoms, 8 k-points, bands at 2 k-points, spin-polarised): 55 s on 32 vCPUs (AMD EPYC)."]}}